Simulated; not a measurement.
{"material": "amorphous B₆₄Ca₃₆ oxide", "family": "silicate glasses and oxynitrides", "design": {"base": "B", "second": "Ca", "second_percent": 36, "third": null, "third_percent": 0, "fourth": null, "fourth_percent": 0, "nitrogen": 0}, "nominal_atomic_percent": {"B": 27.59, "Ca": 15.52, "O": 56.9}, "method": "The learned potential PET-MAD-S 1.6 cooled 6 melts of about 101 atoms (starting temperature 2400 to 2800 K) at 65 to 77 K/ps, with its pressure corrected to DFT's, to 45% of their starting temperature, and then to 300 K in a few ps. r²SCAN+rVV10 then relaxed each glass's atoms and volume at 0 K. Springs kept the hot anions from pairing. So fast a quench leaves more disorder than a real glass has, and the composition may really crystallise or unmix. VASP then calculated the cells in r²SCAN+rVV10 at one k-point, without spin. A cell counts as relaxed if no force is over 0.15 eV/Å. A learned potential proposes how the ions follow a strain or a field, and directions in which it slides are pinned. That can leave one cell's modulus a fifth too high. The moduli are Voigt's averages, an upper bound. Neighbours are counted within 1.32 times the cation's usual distance to its three nearest anions, and their means are over the cations. The mean bond length averages each kind of bond's median. The formation energy is from the elements' crystals and molecules, whose runs had their own cutoff and k-meshes, with no correction. The electrons' responses are plain r²SCAN's. The spectrum is of independent electrons on a finer mesh, with the empty bands raised by HSE06's shift. Tauc's line is fitted where α is 30,000 to 200,000 per cm, and no gap is given where it ends well below the cells' lowest transitions. The index is at 633 nm, from ε∞ in a finite field, with that spectrum's dispersion.", "check_against_measurements": {"summary": "Against measurements on dense films and bulk glasses of oxides and oxynitrides, this method's mean error, and its root-mean-square error in a change, were: density 1% low and 5% (45 cases); Young's modulus 18% low and 21% (29 cases); index 1% high and 3% (34 cases); dielectric constant κ 3% low and 37% (76 cases); Tauc gap 13% low and 23% (31 cases, and 1 with no value). Over amorphous materials of all sorts, they were 1% high and 2% for 50 bond lengths, and 1% high and 13% for 53 coordination numbers. No formation energy or thermal conductivity was compared.", "properties": {"density": {"bar": "met", "least_change_taken_as_resolved": "12%"}, "Young's modulus": {"bar": "missed, with an error in a change of 21% (23% among films), against a bar of 11% and 64% for predicting no change", "least_change_taken_as_resolved": "26%"}, "refractive index": {"bar": "missed, with an error in a change of 4.1% among films, against a bar of 3.5% and 19% for predicting no change", "least_change_taken_as_resolved": "7%"}, "dielectric constant κ": {"bar": "missed, with an error in a change of 37% (45% among films), against a bar of 15% and 90% for predicting no change", "least_change_taken_as_resolved": "57%"}, "Tauc gap": {"bar": "missed, with an error in a change of 23%, against a bar of 9% and 39% for predicting no change", "least_change_taken_as_resolved": "26%"}, "mean bond length": {"bar": "missed, with an error in a change of 2.7% among films, against a bar of 2% and 22% for predicting no change", "least_change_taken_as_resolved": "4%"}, "mean coordination number": {"bar": "missed, with an error in a change of 13% (15% among films), against a bar of 10% and 69% for predicting no change", "least_change_taken_as_resolved": "17%"}}}, "density_g_per_cm3": {"mean": 2.596, "standard_error": 0.019, "cells": 6}, "youngs_modulus_gpa": {"mean": 57.985, "standard_error": 2.952, "cells": 6}, "refractive_index": {"mean": 1.623, "standard_error": 0.004, "cells": 4}, "static_dielectric_constant": {"mean": 7.819, "standard_error": 0.135, "cells": 4}, "tauc_gap_ev": {"mean": 6.864, "standard_error": 0.051, "cells": 4}, "mean_coordination": {"mean": 4.408, "standard_error": 0.029, "cells": 6}, "mean_bond_length_angstrom": {"mean": 1.932, "standard_error": 0.005, "cells": 6}, "formation_energy_ev_per_atom": {"mean": -2.881, "standard_error": 0.004, "cells": 6}, "reuss_lower_bound_on_youngs_modulus_gpa": 41.006, "neighbours": {"B": {"O": {"number": 3.149, "median_distance_angstrom": 1.39}}, "Ca": {"O": {"number": 6.66, "median_distance_angstrom": 2.39}}, "O": {"B": {"number": 1.529, "median_distance_angstrom": 1.39}, "Ca": {"number": 1.809, "median_distance_angstrom": 2.39}}}, "spectrum": {"note": "Near and below the gap it includes the defect states that so fast a quench leaves.", "photon_energy_ev": [5.9, 6.4, 6.9, 7.4, 7.9, 8.4, 8.9, 9.4, 9.9], "epsilon_2": [0.0, 0.007, 0.052, 0.149, 0.418, 0.905, 1.572, 2.373, 2.9]}, "notes_on_the_results": {"remarks": ["HSE06's highest filled and lowest empty levels at Γ, which may be a defect's, lie 6.16, 6.01, 6.06, 6.11 eV apart in the cells. It puts the six levels on each side of the gap 1.22 eV further apart, on average, than r²SCAN does.", "Tauc's line is fitted to the cells' mean r²SCAN spectrum of independent electrons, raised by that much, where α is 30,000 to 200,000 cm⁻¹. α first reaches 10,000 cm⁻¹ at 6.95 eV and 100,000 cm⁻¹ at 8.05 eV.", "The cells' own indices are 1.623, 1.625, 1.613, 1.631, and those cells' mean density is 2.573 g/cm³."]}, "run_times": ["melt and quench on the learned potential PET-MAD-S 1.6, 3 runs (102 atoms): 3,589 to 3,899 s each on 4 vCPUs (Intel Xeon).", "r²SCAN+rVV10 relaxation in VASP, 6 runs (100 to 102 atoms): 238 to 2,622 s each on 16 vCPUs (AMD EPYC, Intel Xeon).", "r²SCAN response to a field in VASP, 4 runs (100 to 102 atoms): 659 to 5,203 s each on 16 vCPUs (AMD EPYC, Intel Xeon).", "r²SCAN+rVV10 force constants in VASP, 4 runs (100 to 102 atoms): 600 to 981 s each on 16 vCPUs (AMD EPYC).", "r²SCAN+rVV10 elastic constants in VASP, 6 runs (100 to 102 atoms): 822 to 1,180 s each on 16 vCPUs (AMD EPYC, Intel Xeon).", "HSE06 levels in VASP, 4 runs (100 to 102 atoms): 129 to 173 s each on 16 vCPUs (AMD EPYC).", "r²SCAN optical spectrum in VASP, 4 runs (100 to 102 atoms): 381 to 1,322 s each on 16 vCPUs (AMD EPYC, Intel Xeon).", "melt and quench on the learned potential PET-MAD-S 1.6 (with VASP's single points, to correct its pressure), 3 runs (100 to 102 atoms): 3,447 to 8,319 s each on 4 vCPUs (AMD EPYC, Intel Xeon)."]}